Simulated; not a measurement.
{"material": "amorphous Si₇₉K₂₁ oxide", "nominal_atomic_percent": {"K": 7.82, "O": 62.76, "Si": 29.42}, "how_its_cells_were_made": "The learned potential PET-MAD-S 1.6 cooled 6 melts of about 102 atoms (starting temperature 4200 to 4400 K) at 93 to 97 K/ps, with its pressure corrected to DFT's, to 45% of their starting temperature, and then to 300 K in a few ps. VASP, in r²SCAN+rVV10 without spin, then relaxed each glass's atoms and volume at 0 K. Springs kept the hot anions from pairing. So fast a quench leaves more disorder than a real glass has, and the composition may really crystallise or unmix.", "cell": "Number 1 of 6. One cell's values scatter about the glass's.", "atoms_in_the_cell": {"K": 8, "O": 64, "Si": 30}, "structure": {"method": "A learned potential's quench, last relaxed in r²SCAN+rVV10 by our DFT code.", "cubic_cell_side_angstrom": 11.848, "positions_angstrom": {"K": [[1.51, 2.11, 6.63], [1.43, 8.88, 5.46], [1.86, 3.06, 2.18], [7.13, 9.54, 0.99], [2.88, 5.23, 4.94], [9.73, 3.82, 5.29], [9.07, 9.05, 5.13], [5.92, 3.58, 4.89]], "O": [[4.29, 2.06, 1.29], [5.35, 11.08, 9.07], [7.63, 4.65, 10.04], [5.4, 9.39, 4.34], [3.63, 11.27, 4.34], [4.35, 4.45, 0.24], [1.83, 9.62, 0.64], [10.97, 7.97, 8.21], [10.75, 11.13, 6.1], [10.19, 4.42, 10.91], [10.8, 5.13, 1.51], [9.33, 6.56, 9.64], [1.88, 7.14, 11.39], [6.5, 3.44, 1.17], [10.5, 0.21, 0.89], [9.46, 7.12, 2.45], [5.16, 4.26, 9.51], [11.75, 7.85, 1.17], [3.76, 7.54, 5.39], [8.03, 1.52, 6.64], [7.01, 1.34, 9.14], [9.55, 9.34, 9.94], [10.63, 5.39, 7.62], [3.98, 10.06, 2.05], [7.61, 11.04, 10.44], [1.97, 11.74, 2.38], [11.78, 3.37, 8.91], [1.09, 11.55, 4.85], [2.84, 4.94, 10.06], [6.57, 11.21, 6.8], [5.98, 11.4, 2.76], [3.65, 2.37, 10.63], [9.23, 2.77, 8.54], [9.92, 9.6, 1.81], [8.74, 7.18, 7.11], [7.63, 5.27, 5.63], [1.27, 4.66, 6.98], [0.93, 4.73, 11.75], [8.86, 2.37, 0.68], [0.18, 8.87, 10.59], [2.51, 1.87, 4.23], [11.43, 2.7, 0.69], [8.15, 11.54, 4.66], [4.86, 9.28, 7.06], [6.51, 7.69, 5.89], [10.42, 1.52, 10.48], [8.56, 6.0, 0.28], [7.23, 9.38, 8.48], [6.21, 1.04, 4.72], [9.12, 11.2, 8.19], [11.33, 8.41, 3.82], [11.18, 1.75, 5.05], [11.58, 10.42, 8.54], [7.69, 2.01, 3.03], [8.32, 11.58, 2.19], [0.58, 5.88, 9.38], [4.44, 4.2, 2.89], [10.71, 11.46, 3.47], [5.6, 0.69, 11.29], [6.86, 3.51, 7.77], [3.19, 11.82, 0.09], [8.54, 4.44, 2.44], [11.17, 1.06, 8.03], [6.52, 6.06, 8.0]], "Si": [[9.9, 6.74, 8.13], [0.25, 4.82, 8.14], [7.32, 6.46, 6.58], [9.29, 5.7, 1.72], [1.58, 5.73, 10.63], [7.79, 2.24, 8.05], [7.21, 0.4, 5.79], [0.96, 8.38, 0.07], [11.29, 4.26, 0.25], [4.15, 1.26, 11.75], [8.91, 5.4, 10.66], [10.65, 11.43, 7.67], [4.01, 3.98, 10.59], [10.72, 8.26, 2.4], [10.25, 1.65, 0.23], [11.07, 9.12, 9.36], [7.9, 3.04, 1.82], [10.66, 2.23, 9.04], [2.72, 10.8, 1.29], [2.32, 0.34, 3.96], [5.04, 8.39, 5.63], [5.93, 10.17, 7.83], [9.88, 11.19, 2.14], [8.39, 10.21, 9.26], [6.54, 4.69, 8.84], [6.35, 0.15, 9.98], [4.75, 10.56, 3.43], [4.91, 3.6, 1.54], [7.28, 0.41, 3.37], [11.35, 0.22, 4.83]]}}, "density": {"method": "The volume that VASP's r²SCAN+rVV10 gave after the learned potential's quench.", "known_error": "It was 4% from the measured density (root mean square) in 45 oxide glasses and dense films.", "g_per_cm3": 2.18}, "thermal_conductivity": {"method": "Calculated by the harmonic theory of Allen and Feldman, in r²SCAN+rVV10 without spin, by our plane-wave PAW DFT code. That relaxed the cell's atoms again at its volume, to 0.003 eV/Å, and found its force constants by perturbation theory, at 500 eV and Γ. They were interpolated to 4×4×4 wavevectors, with the long-ranged forces of the Born charges. A mode's diffusivity sums its couplings to the others by the heat flux, and we gave that sum's delta function a Gaussian's standard deviation of 1.4 meV, which is four spacings of the lower half of the modes. The modes have Bose–Einstein statistics, and the structure is frozen at every temperature. Anharmonicity, the long free paths of sound waves, any electrons' heat and a film's interfaces are left out.", "known_error": "It usually reads low, and it failed its check on films. For about 55 bulk oxide glasses at room temperature, it gave a median 0.8 of the measured value, and 0.65 to 1.1 for eight in ten. About a quarter of those were measured as diffusivities, which we multiplied by our own heat capacities. For 19 oxide and nitride films the median was 0.8 too, but that range was 0.5 to 1.6, and it predicted the changes between one laboratory's films no better than assuming none. In–Zn and In–Ga–Zn oxides read 0.45 to 0.75, and no oxide of Hf or Zr could be checked. Other temperatures are nearly unchecked, and the cold values can be much lower still, as Si₃N₄'s was at 100 K.", "at_300_k_w_per_m_k": 0.699, "along_x_y_and_z_at_300_k_w_per_m_k": [0.666, 0.754, 0.676], "by_temperature_w_per_m_k": {"100 K": 0.363, "150 K": 0.492, "200 K": 0.582, "250 K": 0.648, "300 K": 0.699, "400 K": 0.769, "500 K": 0.814, "600 K": 0.844}}, "dielectric_response": {"method": "Perturbation theory in r²SCAN+rVV10 by our DFT code, on a shifted 2×2×2 mesh, with the ions' part from the harmonic modes at Γ. One soft mode can dominate that part in a cell.", "known_error": "These weren't themselves checked against measurements. In 356 oxide cells both constants were a median 2% above those of a method in VASP, whose static constant erred by about 25% against measured oxides. That one was 1.6 to 1.8 times too high for five of nine films with much La or Zr, and only 0.4 to 0.6 of the four highest measured constants, those of Nb₂O₅, SrTa₂O₆, LaLuO₃ and a bismuth borate.", "electronic_dielectric_constant": 2.11, "static_dielectric_constant": 4.86, "mean_born_charges_e": {"K": 1.17, "O": -1.59, "Si": 3.08}}, "run_times": ["r²SCAN+rVV10 relaxation, perturbation theory with a field and Allen–Feldman sums in our DFT code (102 atoms): 504 s on 16 vCPUs (AMD EPYC)."]}